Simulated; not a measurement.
{"material": "amorphous Si₃₇Ta₃₄Hf₂₉ oxide", "nominal_atomic_percent": {"Hf": 9.15, "O": 68.45, "Si": 11.67, "Ta": 10.73}, "how_its_cells_were_made": "The learned potential PET-MAD-S 1.6 cooled 6 melts of about 100 atoms (starting temperature 4200 to 4500 K) at 93 to 99 K/ps, with its pressure corrected to DFT's, to 45% of their starting temperature, and then to 300 K in a few ps. VASP, in r²SCAN+rVV10 without spin, then relaxed each glass's atoms and volume at 0 K. Springs kept the hot anions from pairing. So fast a quench leaves more disorder than a real glass has, and the composition may really crystallise or unmix.", "cells": 6, "density": {"method": "The volume that VASP's r²SCAN+rVV10 gave after the learned potential's quench.", "known_error": "It was 4% from the measured density (root mean square) in 45 oxide glasses and dense films.", "g_per_cm3": 5.83}, "thermal_conductivity": {"method": "Calculated by the harmonic theory of Allen and Feldman, in r²SCAN+rVV10 without spin, by our plane-wave PAW DFT code. That relaxed each cell's atoms again at its volume, to 0.003 eV/Å, and found its force constants by perturbation theory, at 500 eV and Γ. They were interpolated to 4×4×4 wavevectors, with the long-ranged forces of the Born charges. A mode's diffusivity sums its couplings to the others by the heat flux, and we gave that sum's delta function a Gaussian's standard deviation of 1.2 to 1.3 meV, which is four spacings of the lower half of the modes. The modes have Bose–Einstein statistics, and the structure is frozen at every temperature. Anharmonicity, the long free paths of sound waves, any electrons' heat and a film's interfaces are left out.", "known_error": "It usually reads low, and it failed its check on films. For about 55 bulk oxide glasses at room temperature, it gave a median 0.8 of the measured value, and 0.65 to 1.1 for eight in ten. About a quarter of those were measured as diffusivities, which we multiplied by our own heat capacities. For 19 oxide and nitride films the median was 0.8 too, but that range was 0.5 to 1.6, and it predicted the changes between one laboratory's films no better than assuming none. In–Zn and In–Ga–Zn oxides read 0.45 to 0.75, and no oxide of Hf or Zr could be checked. Other temperatures are nearly unchecked, and the cold values can be much lower still, as Si₃N₄'s was at 100 K.", "numerical_tests": "In tests on three to fourteen oxide cells each, other k-points, a higher cutoff or HSE06 moved the value at 300 K by under 2%. Twice the atoms moved Al₂O₃'s by 2%, and SiO₂'s by −1 ± 8%. VASP's force constants, with our own sum, agreed within 3% in two cells.", "cautions": ["Some of these results are doubtful; see the notes after them."], "at_300_k_w_per_m_k": 0.574, "its_standard_error_over_the_cells": 0.02, "by_cell_at_300_k_w_per_m_k": {"1": 0.562, "2": 0.624, "3": 0.542, "4": 0.553, "5": 0.664, "6": 0.498}, "thermal_diffusivity_at_300_k_mm2_per_s": 0.285, "by_temperature_w_per_m_k": {"100 K": 0.311, "150 K": 0.409, "200 K": 0.479, "250 K": 0.533, "300 K": 0.574, "400 K": 0.632, "500 K": 0.668, "600 K": 0.691}, "notes_on_the_results": {"cautions": ["In cell 4, some interpolated modes away from Γ are imaginary, and are left out."]}}, "minimum_thermal_conductivity": {"method": "Cahill and Pohl's formula, for comparison, with the speeds of sound from Voigt's averages of VASP's r²SCAN+rVV10 elastic constants. For those a learned potential proposed how the ions follow a strain.", "known_error": "For about 75 oxides and nitrides, the value at 300 K was a median 1.0 times the measured one, and 0.7 to 1.6 for eight in ten. Such cells' Young's moduli average about a fifth under the measured ones, so the speeds are probably a tenth low.", "longitudinal_and_transverse_speeds_km_per_s": [4.09, 2.35], "at_300_k_w_per_m_k": 0.77, "at_high_temperature_w_per_m_k": 0.83}, "thermodynamics": {"method": "Our harmonic sums over the same r²SCAN+rVV10 modes of our DFT code, at constant volume.", "known_error": "They weren't checked against measurements. They leave out anharmonicity, expansion, the glass transition and the configurational entropy.", "heat_capacity_j_per_g_k": {"100 K": 0.145, "150 K": 0.213, "200 K": 0.268, "250 K": 0.311, "300 K": 0.345, "400 K": 0.392, "500 K": 0.423, "600 K": 0.442}, "vibrational_entropy_at_300_k_j_per_k_and_mole_of_atoms": 18.5, "zero_point_energy_mev_per_atom": 82.1}, "vibrations": {"method": "Our sums over the same harmonic r²SCAN+rVV10 modes and Allen–Feldman diffusivities of our DFT code, with the cells pooled. A participation ratio is 1 where all atoms share a mode's energy equally.", "known_error": "They weren't checked against measurements. In four cells of various glasses, VASP's wavenumbers agreed within about 5 cm⁻¹ (root mean square). So small a cell describes the lowest band poorly, and overstates a localised mode's participation ratio.", "columns": ["per cent of the modes", "their mean diffusivity in mm²/s", "per cent of the conductivity at 300 K", "their mean participation ratio at Γ", "per cent of the infrared intensity at Γ, by the Born charges of every cell"], "by_wavenumber_per_cm": {"0 to 100": [10.1, 0.52, 26.4, 0.24, 0.4], "100 to 200": [16.0, 0.332, 25.9, 0.34, 2.8], "200 to 300": [14.4, 0.257, 16.7, 0.36, 5.8], "300 to 400": [13.0, 0.22, 11.5, 0.32, 10.6], "400 to 500": [11.1, 0.188, 7.4, 0.28, 10.3], "500 to 600": [8.0, 0.147, 3.5, 0.19, 9.8], "600 to 700": [6.0, 0.163, 2.3, 0.16, 11.3], "700 to 800": [5.3, 0.256, 2.6, 0.18, 13.2], "800 to 900": [4.4, 0.223, 1.5, 0.16, 10.4], "900 to 1000": [5.0, 0.197, 1.1, 0.15, 12.1], "1000 to 1100": [4.7, 0.228, 0.9, 0.13, 9.9], "1100 to 1200": [1.8, 0.138, 0.2, 0.06, 3.1], "1200 to 1300": [0.1, 0.06, 0.0, 0.02, 0.3]}}, "dielectric_response": {"method": "Perturbation theory in r²SCAN+rVV10 by our DFT code, on a shifted 2×2×2 mesh, with the ions' part from the harmonic modes at Γ. One soft mode can dominate that part in a cell, so these are medians over every cell.", "known_error": "These weren't themselves checked against measurements. In 356 oxide cells both constants were a median 2% above those of a method in VASP, whose static constant erred by about 25% against measured oxides. That one was 1.6 to 1.8 times too high for five of nine films with much La or Zr, and only 0.4 to 0.6 of the four highest measured constants, those of Nb₂O₅, SrTa₂O₆, LaLuO₃ and a bismuth borate.", "electronic_dielectric_constant": 3.22, "static_dielectric_constant": 9.3, "mean_born_charges_e": {"Hf": 4.78, "O": -2.08, "Si": 3.62, "Ta": 5.29}}, "run_times": ["r²SCAN+rVV10 relaxation, perturbation theory with a field and Allen–Feldman sums in our DFT code, 6 runs (98 to 102 atoms): 555 to 731 s each on 16 vCPUs (AMD EPYC)."]}